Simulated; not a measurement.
{"formula": "Sr3Cu2Ge4", "space_group": "C2/m", "property": "Bader charges", "method": {"name": "r²SCAN, with Bader's analysis of the density", "program": "our DFT code", "known_error": "In our tests on over 100 crystals, our DFT code's and VASP's mean charges of an element differed by 0.01 e in the median, and by about 0.3 e at most, in perchlorates, where our DFT code's match a calculation with all the electrons."}, "notes": ["Sites are numbered by element in the order of the structure's list, and are given only where an element's atoms differ by 0.05 e or more.", "A Bader charge is not an oxidation state: in a salt it's usually smaller, and in an alloy it also counts how the atoms share the space.", "Our own script averages the atoms' charges, and gives any maximum of the density on a bond between two like atoms of a non-metal or metalloid to those atoms.", "Electrons between the atoms, as in an electride, count as an atom's unless the density has a maximum there."], "structure": {"cell": {"a": 11.858, "b": 4.175, "c": 8.683, "beta": 95.96}, "sites": [["Sr", "2a", 0, 0, 0], ["Sr", "4i", 0.3358, 0, 0.3361], ["Cu", "4i", 0.3912, 0, 0.7183], ["Ge", "4i", 0.0567, 0, 0.3861], ["Ge", "4i", 0.2822, 0, 0.9335]], "relaxed_in": "r²SCAN", "starting_structure": "a calculated one from the Alexandria database"}, "values": {"mean_charges_e": {"Sr": 1.39, "Cu": -0.43, "Ge": -0.83}, "charges_of_unlike_sites_e": {"Ge1": -0.87, "Ge2": -0.79}, "mean_basin_volumes_Å3": {"Sr": 19.9, "Cu": 20.7, "Ge": 28.2}}, "ground_state": {"method": "r²SCAN", "program": "our DFT code", "energy_above_hull_meV_per_atom": 1, "magnetic_order": "none"}, "run_times": {"this_property": ["Our DFT code, r²SCAN single point with Bader charges (9 atoms, 432 k-points): 15 s on 16 vCPUs (AMD EPYC)."]}}